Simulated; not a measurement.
{"material": "amorphous Hf₀.₇B₀.₃O₁.₈₅ on 4H-SiC", "family": "amorphous insulators on GaN and silicon carbide", "design": {"channel": "4H-SiC", "host": "Hf", "guest": "B", "share": 0.3, "nitrogen": 0}, "what": "one periodic stack of amorphous Hf₀.₇B₀.₃O₁.₈₅ and 4H-SiC(0001), with two interfaces", "formula": "Hf24B10C120H24O75Si120", "method": "Quenched from the melt with the learned potential PET-MAD, and partly relaxed in r²SCAN with the channel's inner planes held. The barriers use this stack's line-up, HSE06 edges for the channel, and dielectric-dependent PBE0 edges for the vibrating glass. The channel is two mirrored halves, whose backs are capped with hydrogen and face each other across a gap.", "check_against_measurements": {"summary": "Barriers for holes were compared with 18 photoemission values from three groups, mostly of simple oxides on GaN. A change of insulator within one group's values was 0.63 eV off, against 1.03 eV for predicting no change, but among the metal oxides alone it was hardly better than predicting no change. Barriers for electrons failed the same check (1.6 eV off, no better than no change), and oxynitrides, the interface's own dipole and the other properties are unchecked.", "properties": {"barrier for holes": {"bar": "missed, with an error in a change of 0.63 eV, where 0.5 was allowed and predicting no change gives 1.03", "least_change_taken_as_resolved": "0.65 eV"}}, "failed": {"barrier for electrons": "an error in a change of 1.63 eV, against a bar of 0.50 and 1.60 for predicting no change"}}, "known_limit": "Against 12 measured cases on GaN and SiC, ten of this method's conduction edges were within about 0.8 eV, as often high as low. MgO's was about 3 eV too low, and that of an oxide of Al and Ti 1.5 eV too high. So a change in the barrier for electrons between insulators was no better than predicting none.", "caveats": ["By our own rule, a cell is partly crystallised if its cations' strongest Bragg peak is over half a perfect crystal's. Glassy ones have 0.15 to 0.4 of it, and some lie between.", "The hybrid's gaps of these glasses can miss those of real films by about 2 eV either way. Silica's is 9.9 eV against a measured 8.9 (Afanas'ev and Stesmans, 2000), and MgO's barriers on GaN are 2.3 eV for holes and 0.1 for electrons, against a measured 1.2 and 2.8 (Supardan and colleagues, 2019)."], "against_photoemission": "This very pair wasn't compared. In the check's HfO₂ on 4H-SiC, the insulator's conduction edge over the channel's valence edge is 0.23 eV above one group's measured value, and the barrier for holes is 0.57 eV above one group's measured value. This design may miss by another amount.", "quench_ps": 13.8, "partly_crystallised": false, "strongest_bragg_peak_of_the_cations": 0.348, "barriers_ev": {"electrons": 1.126, "holes": 2.547}, "r2scan_gap_at_one_k_point_ev": 2.884, "largest_force_left_ev_angstrom": 0.078, "structure_from_learned_potential": {"lattice_angstrom": [[9.228, 5.328, 0.0], [-9.228, 5.328, 0.0], [0.0, 0.0, 43.927]], "sites_fractional": [["Si", 0.0007, 0.5004, 0.6233], ["Si", 0.1627, 0.8329, 0.6236], ["Si", 0.995, 0.9965, 0.6239], ["Si", 0.1636, 0.3318, 0.6242], ["Si", 0.3258, 0.6649, 0.6222], ["Si", 0.3284, 0.1651, 0.6245], ["Si", 0.4972, 0.495, 0.6237], ["Si", 0.6649, 0.8306, 0.6216], ["Si", 0.4937, 0.99, 0.6265], ["Si", 0.6615, 0.3273, 0.623], ["Si", 0.8287, 0.6636, 0.6249], ["Si", 0.8289, 0.165, 0.6245], ["C", 0.1625, 0.667, 0.6082], ["C", 0.3316, 0.9991, 0.6106], ["C", 0.1621, 0.1643, 0.6099], ["C", 0.331, 0.4987, 0.6101], ["C", 0.4956, 0.8285, 0.6094], ["C", 0.4955, 0.3291, 0.6092], ["C", 0.6634, 0.6616, 0.6093], ["C", 0.8319, 0.0008, 0.6093], ["C", 0.6605, 0.1596, 0.6105], ["C", 0.8313, 0.4977, 0.6104], ["C", 0.9945, 0.8298, 0.6098], ["C", 0.997, 0.3316, 0.6102], ["Si", 0.1658, 0.667, 0.5659], ["Si", 0.3336, 0.0003, 0.5672], ["Si", 0.1658, 0.1661, 0.5668], ["Si", 0.3332, 0.4999, 0.5666], ["Si", 0.4989, 0.8327, 0.5665], ["Si", 0.4989, 0.3323, 0.5665], ["Si", 0.6661, 0.6654, 0.5664], ["Si", 0.8337, 0.0008, 0.5664], ["Si", 0.665, 0.1648, 0.5671], ["Si", 0.8333, 0.5001, 0.5669], ["Si", 0.9988, 0.8325, 0.5667], ["Si", 0.9993, 0.3328, 0.5668], ["C", 0.1667, 0.5, 0.5523], ["C", 0.3333, 0.8333, 0.5523], ["C", 0.1667, 1.0, 0.5523], ["C", 0.3333, 0.3333, 0.5523], ["C", 0.5, 0.6667, 0.5523], ["C", 0.5, 0.1667, 0.5523], ["C", 0.6667, 0.5, 0.5523], ["C", 0.8333, 0.8333, 0.5523], ["C", 0.6667, 1.0, 0.5523], ["C", 0.8333, 0.3333, 0.5523], ["C", 0.0, 0.6667, 0.5523], ["C", 0.0, 0.1667, 0.5523], ["Si", 0.1667, 0.5, 0.5092], ["Si", 0.3333, 0.8333, 0.5092], ["Si", 0.1667, 1.0, 0.5092], ["Si", 0.3333, 0.3333, 0.5092], ["Si", 0.5, 0.6667, 0.5092], ["Si", 0.5, 0.1667, 0.5092], ["Si", 0.6667, 0.5, 0.5092], ["Si", 0.8333, 0.8333, 0.5092], ["Si", 0.6667, 1.0, 0.5092], ["Si", 0.8333, 0.3333, 0.5092], ["Si", 0.0, 0.6667, 0.5092], ["Si", 0.0, 0.1667, 0.5092], ["C", 0.1667, 0.6667, 0.4949], ["C", 0.3333, 0.0, 0.4949], ["C", 0.1667, 0.1667, 0.4949], ["C", 0.3333, 0.5, 0.4949], ["C", 0.5, 0.8333, 0.4949], ["C", 0.5, 0.3333, 0.4949], ["C", 0.6667, 0.6667, 0.4949], ["C", 0.8333, 0.0, 0.4949], ["C", 0.6667, 0.1667, 0.4949], ["C", 0.8333, 0.5, 0.4949], ["C", 0.0, 0.8333, 0.4949], ["C", 0.0, 0.3333, 0.4949], ["Si", 0.1667, 0.6667, 0.4519], ["Si", 0.3333, 0.0, 0.4519], ["Si", 0.1667, 0.1667, 0.4519], ["Si", 0.3333, 0.5, 0.4519], ["Si", 0.5, 0.8333, 0.4519], ["Si", 0.5, 0.3333, 0.4519], ["Si", 0.6667, 0.6667, 0.4519], ["Si", 0.8333, 0.0, 0.4519], ["Si", 0.6667, 0.1667, 0.4519], ["Si", 0.8333, 0.5, 0.4519], ["Si", 0.0, 0.8333, 0.4519], ["Si", 0.0, 0.3333, 0.4519], ["C", 1.0, 0.5, 0.4377], ["C", 0.1667, 0.8333, 0.4377], ["C", 0.0, 0.0, 0.4377], ["C", 0.1667, 0.3333, 0.4377], ["C", 0.3333, 0.6667, 0.4377], ["C", 0.3333, 0.1667, 0.4377], ["C", 0.5, 0.5, 0.4377], ["C", 0.6667, 0.8333, 0.4377], ["C", 0.5, 1.0, 0.4377], ["C", 0.6667, 0.3333, 0.4377], ["C", 0.8333, 0.6667, 0.4377], ["C", 0.8333, 0.1667, 0.4377], ["Si", 1.0, 0.5, 0.3946], ["Si", 0.1667, 0.8333, 0.3946], ["Si", 0.0, 0.0, 0.3946], ["Si", 0.1667, 0.3333, 0.3946], ["Si", 0.3333, 0.6667, 0.3946], ["Si", 0.3333, 0.1667, 0.3946], ["Si", 0.5, 0.5, 0.3946], ["Si", 0.6667, 0.8333, 0.3946], ["Si", 0.5, 1.0, 0.3946], ["Si", 0.6667, 0.3333, 0.3946], ["Si", 0.8333, 0.6667, 0.3946], ["Si", 0.8333, 0.1667, 0.3946], ["C", 0.1667, 0.6667, 0.3802], ["C", 0.3333, 0.0, 0.3802], ["C", 0.1667, 0.1667, 0.3802], ["C", 0.3333, 0.5, 0.3802], ["C", 0.5, 0.8333, 0.3802], ["C", 0.5, 0.3333, 0.3802], ["C", 0.6667, 0.6667, 0.3802], ["C", 0.8333, 0.0, 0.3802], ["C", 0.6667, 0.1667, 0.3802], ["C", 0.8333, 0.5, 0.3802], ["C", 0.0, 0.8333, 0.3802], ["C", 0.0, 0.3333, 0.3802], ["H", 0.1667, 0.6667, 0.3559], ["H", 0.3333, 0.0, 0.3559], ["H", 0.1667, 0.1667, 0.3559], ["H", 0.3333, 0.5, 0.3559], ["H", 0.5, 0.8333, 0.3559], ["H", 0.5, 0.3333, 0.3559], ["H", 0.6667, 0.6667, 0.3559], ["H", 0.8333, 0.0, 0.3559], ["H", 0.6667, 0.1667, 0.3559], ["H", 0.8333, 0.5, 0.3559], ["H", 0.0, 0.8333, 0.3559], ["H", 0.0, 0.3333, 0.3559], ["Si", 0.0051, 0.5041, 0.0013], ["Si", 0.1659, 0.8343, 0.0001], ["Si", 0.9988, 0.0001, 0.9988], ["Si", 0.1671, 0.3348, 0.9996], ["Si", 0.3407, 0.6782, 0.9986], ["Si", 0.3327, 0.1658, 0.0], ["Si", 0.4977, 0.5025, 0.9985], ["Si", 0.6667, 0.8372, 0.002], ["Si", 0.5027, 0.0079, 0.0014], ["Si", 0.6668, 0.3366, 0.9994], ["Si", 0.8336, 0.6693, 1.0], ["Si", 0.8357, 0.1739, 0.9988], ["C", 0.1708, 0.6709, 0.0144], ["C", 0.3327, 0.0011, 0.0146], ["C", 0.1661, 0.1669, 0.0135], ["C", 0.3331, 0.5047, 0.013], ["C", 0.503, 0.8405, 0.0154], ["C", 0.499, 0.3355, 0.0136], ["C", 0.6659, 0.6678, 0.014], ["C", 0.8356, 0.0052, 0.0136], ["C", 0.67, 0.1727, 0.0145], ["C", 0.8348, 0.5026, 0.0137], ["C", 0.9996, 0.8359, 0.0143], ["C", 0.0023, 0.3361, 0.0146], ["Si", 0.1678, 0.6674, 0.0573], ["Si", 0.333, 0.0, 0.0574], ["Si", 0.1664, 0.1664, 0.0569], ["Si", 0.3331, 0.501, 0.0566], ["Si", 0.5001, 0.8343, 0.0577], ["Si", 0.4997, 0.3338, 0.0569], ["Si", 0.6663, 0.6664, 0.0572], ["Si", 0.8341, 0.0013, 0.057], ["Si", 0.6676, 0.1679, 0.0573], ["Si", 0.8334, 0.5003, 0.0571], ["Si", 0.9999, 0.834, 0.0572], ["Si", 0.0004, 0.3336, 0.0573], ["C", 0.1667, 0.5, 0.0715], ["C", 0.3333, 0.8333, 0.0715], ["C", 0.1667, 1.0, 0.0715], ["C", 0.3333, 0.3333, 0.0715], ["C", 0.5, 0.6667, 0.0715], ["C", 0.5, 0.1667, 0.0715], ["C", 0.6667, 0.5, 0.0715], ["C", 0.8333, 0.8333, 0.0715], ["C", 0.6667, 1.0, 0.0715], ["C", 0.8333, 0.3333, 0.0715], ["C", 0.0, 0.6667, 0.0715], ["C", 0.0, 0.1667, 0.0715], ["Si", 0.1667, 0.5, 0.1146], ["Si", 0.3333, 0.8333, 0.1146], ["Si", 0.1667, 1.0, 0.1146], ["Si", 0.3333, 0.3333, 0.1146], ["Si", 0.5, 0.6667, 0.1146], ["Si", 0.5, 0.1667, 0.1146], ["Si", 0.6667, 0.5, 0.1146], ["Si", 0.8333, 0.8333, 0.1146], ["Si", 0.6667, 1.0, 0.1146], ["Si", 0.8333, 0.3333, 0.1146], ["Si", 0.0, 0.6667, 0.1146], ["Si", 0.0, 0.1667, 0.1146], ["C", 0.1667, 0.6667, 0.129], ["C", 0.3333, 0.0, 0.129], ["C", 0.1667, 0.1667, 0.129], ["C", 0.3333, 0.5, 0.129], ["C", 0.5, 0.8333, 0.129], ["C", 0.5, 0.3333, 0.129], ["C", 0.6667, 0.6667, 0.129], ["C", 0.8333, 0.0, 0.129], ["C", 0.6667, 0.1667, 0.129], ["C", 0.8333, 0.5, 0.129], ["C", 0.0, 0.8333, 0.129], ["C", 0.0, 0.3333, 0.129], ["Si", 0.1667, 0.6667, 0.172], ["Si", 0.3333, 0.0, 0.172], ["Si", 0.1667, 0.1667, 0.172], ["Si", 0.3333, 0.5, 0.172], ["Si", 0.5, 0.8333, 0.172], ["Si", 0.5, 0.3333, 0.172], ["Si", 0.6667, 0.6667, 0.172], ["Si", 0.8333, 0.0, 0.172], ["Si", 0.6667, 0.1667, 0.172], ["Si", 0.8333, 0.5, 0.172], ["Si", 0.0, 0.8333, 0.172], ["Si", 0.0, 0.3333, 0.172], ["C", 1.0, 0.5, 0.1862], ["C", 0.1667, 0.8333, 0.1862], ["C", 0.0, 0.0, 0.1862], ["C", 0.1667, 0.3333, 0.1862], ["C", 0.3333, 0.6667, 0.1862], ["C", 0.3333, 0.1667, 0.1862], ["C", 0.5, 0.5, 0.1862], ["C", 0.6667, 0.8333, 0.1862], ["C", 0.5, 1.0, 0.1862], ["C", 0.6667, 0.3333, 0.1862], ["C", 0.8333, 0.6667, 0.1862], ["C", 0.8333, 0.1667, 0.1862], ["Si", 1.0, 0.5, 0.2293], ["Si", 0.1667, 0.8333, 0.2293], ["Si", 0.0, 0.0, 0.2293], ["Si", 0.1667, 0.3333, 0.2293], ["Si", 0.3333, 0.6667, 0.2293], ["Si", 0.3333, 0.1667, 0.2293], ["Si", 0.5, 0.5, 0.2293], ["Si", 0.6667, 0.8333, 0.2293], ["Si", 0.5, 1.0, 0.2293], ["Si", 0.6667, 0.3333, 0.2293], ["Si", 0.8333, 0.6667, 0.2293], ["Si", 0.8333, 0.1667, 0.2293], ["C", 0.1667, 0.6667, 0.2436], ["C", 0.3333, 0.0, 0.2436], ["C", 0.1667, 0.1667, 0.2436], ["C", 0.3333, 0.5, 0.2436], ["C", 0.5, 0.8333, 0.2436], ["C", 0.5, 0.3333, 0.2436], ["C", 0.6667, 0.6667, 0.2436], ["C", 0.8333, 0.0, 0.2436], ["C", 0.6667, 0.1667, 0.2436], ["C", 0.8333, 0.5, 0.2436], ["C", 0.0, 0.8333, 0.2436], ["C", 0.0, 0.3333, 0.2436], ["H", 0.1667, 0.6667, 0.268], ["H", 0.3333, 0.0, 0.268], ["H", 0.1667, 0.1667, 0.268], ["H", 0.3333, 0.5, 0.268], ["H", 0.5, 0.8333, 0.268], ["H", 0.5, 0.3333, 0.268], ["H", 0.6667, 0.6667, 0.268], ["H", 0.8333, 0.0, 0.268], ["H", 0.6667, 0.1667, 0.268], ["H", 0.8333, 0.5, 0.268], ["H", 0.0, 0.8333, 0.268], ["H", 0.0, 0.3333, 0.268], ["O", 0.8474, 0.1952, 0.9618], ["O", 0.5909, 0.8259, 0.711], ["O", 0.4881, 0.5041, 0.9616], ["O", 0.2866, 0.4076, 0.7452], ["O", 0.1582, 0.9276, 0.8306], ["O", 0.9341, 0.4602, 0.9079], ["O", 0.3711, 0.7137, 0.9623], ["Hf", 0.6171, 0.7601, 0.8702], ["B", 0.2736, 0.7665, 0.7673], ["O", 0.6612, 0.3316, 0.66], ["Hf", 0.5656, 0.1235, 0.8653], ["Hf", 0.1154, 0.429, 0.757], ["Hf", 0.7773, 0.4983, 0.7983], ["O", 0.9929, 0.993, 0.9604], ["O", 0.2489, 0.8648, 0.783], ["O", 0.4645, 0.5237, 0.8694], ["O", 0.9918, 0.2954, 0.7257], ["O", 0.8451, 0.0342, 0.7176], ["O", 0.4828, 0.3577, 0.7139], ["O", 0.813, 0.6579, 0.6629], ["O", 0.5865, 0.731, 0.8242], ["Hf", 0.0191, 0.0815, 0.7442], ["O", 0.9419, 0.7682, 0.9106], ["Hf", 0.3402, 0.0666, 0.8044], ["O", 0.6999, 0.9116, 0.9098], ["O", 0.1575, 0.0225, 0.898], ["O", 0.1763, 0.6322, 0.7053], ["Hf", 0.1612, 0.1449, 0.9306], ["Hf", 0.4414, 0.342, 0.7599], ["O", 0.5896, 0.0989, 0.7217], ["Hf", 0.6671, 0.4754, 0.6887], ["O", 0.4266, 0.7086, 0.9044], ["O", 0.4975, 0.475, 0.6613], ["O", 0.6301, 0.3135, 0.8936], ["O", 0.5403, 0.9034, 0.8599], ["O", 0.2921, 0.6631, 0.6598], ["O", 0.2051, 0.7114, 0.9098], ["Hf", 0.8017, 0.8152, 0.9329], ["O", 0.6814, 0.8352, 0.6579], ["B", 0.1754, 0.2385, 0.7985], ["B", 0.8693, 0.7893, 0.7853], ["O", 0.3106, 0.1667, 0.662], ["O", 0.991, 0.9817, 0.6617], ["O", 0.4153, 0.1767, 0.8498], ["O", 0.9349, 0.4958, 0.8222], ["O", 0.5026, 0.0393, 0.9084], ["O", 0.1522, 0.8208, 0.9633], ["O", 0.6651, 0.6559, 0.7113], ["Hf", 0.8095, 0.8593, 0.692], ["O", 0.8303, 0.8502, 0.8631], ["O", 0.4823, 0.9577, 0.6629], ["Hf", 0.113, 0.7115, 0.8194], ["O", 0.6549, 0.3311, 0.9622], ["O", 0.3058, 0.7484, 0.8358], ["O", 0.9954, 0.9028, 0.7179], ["Hf", 0.1729, 0.9933, 0.6892], ["O", 0.4097, 0.5905, 0.7038], ["B", 0.4354, 0.8695, 0.8379], ["Hf", 0.0286, 0.6685, 0.9337], ["O", 0.3274, 0.153, 0.9624], ["O", 0.374, 0.295, 0.9149], ["O", 0.3364, 0.9785, 0.7119], ["O", 0.4276, 0.1365, 0.7548], ["Hf", 0.8306, 0.4485, 0.8678], ["O", 0.4852, 0.5082, 0.796], ["O", 0.509, 0.2904, 0.7998], ["Hf", 0.0022, 0.3373, 0.9331], ["O", 0.4722, 0.9989, 0.8224], ["O", 0.0663, 0.2546, 0.7842], ["O", 0.0283, 0.1958, 0.9103], ["O", 0.1864, 0.1687, 0.7144], ["O", 0.1561, 0.3192, 0.9621], ["Hf", 0.7938, 0.1932, 0.7045], ["O", 0.9416, 0.7139, 0.7925], ["O", 0.7656, 0.2507, 0.8533], ["O", 0.8384, 0.6764, 0.9626], ["B", 0.1542, 0.5962, 0.6758], ["O", 0.1597, 0.8397, 0.6608], ["Hf", 0.3948, 0.8136, 0.6998], ["O", 0.2416, 0.2905, 0.8249], ["B", 0.7854, 0.4179, 0.7435], ["O", 0.1764, 0.3445, 0.6613], ["O", 0.1764, 0.624, 0.7779], ["O", 0.6809, 0.4494, 0.7543], ["B", 0.2748, 0.6367, 0.9086], ["O", 0.7212, 0.6851, 0.7866], ["Hf", 0.4548, 0.3794, 0.839], ["Hf", 0.51, 0.2121, 0.9317], ["O", 0.2241, 0.1646, 0.7794], ["O", 0.9249, 0.9261, 0.7764], ["B", 0.5925, 0.6486, 0.8025], ["O", 0.6665, 0.8424, 0.9644], ["O", 0.0259, 0.5152, 0.6608], ["O", 0.5101, 0.0255, 0.9641], ["O", 0.3736, 0.7975, 0.7462], ["B", 0.4549, 0.0747, 0.7301], ["Hf", 0.5268, 0.8839, 0.9349], ["Hf", 0.4312, 0.5034, 0.9181], ["O", 0.2212, 0.4917, 0.914], ["B", 0.5492, 0.6827, 0.71], ["O", 0.0154, 0.5084, 0.9638], ["Hf", 0.3145, 0.3706, 0.6941], ["Hf", 0.0234, 0.8758, 0.8689], ["O", 0.8256, 0.1709, 0.662], ["O", 0.8781, 0.4197, 0.7646], ["O", 0.6434, 0.6487, 0.9106], ["O", 0.6881, 0.4848, 0.8398], ["O", 0.7883, 0.3935, 0.7128], ["O", 0.0042, 0.681, 0.8606]]}, "structure_after_r2scan": {"lattice_angstrom": [[9.228, 5.328, 0.0], [-9.228, 5.328, 0.0], [0.0, 0.0, 43.927]], "sites_fractional": [["Si", 0.0021, 0.5006, 0.6233], ["Si", 0.1638, 0.8327, 0.6233], ["Si", 0.9961, 0.9964, 0.6238], ["Si", 0.1649, 0.3318, 0.6243], ["Si", 0.3272, 0.6649, 0.622], ["Si", 0.3296, 0.1649, 0.6244], ["Si", 0.4982, 0.495, 0.6237], ["Si", 0.6659, 0.8306, 0.6219], ["Si", 0.4952, 0.9904, 0.6264], ["Si", 0.663, 0.3276, 0.6229], ["Si", 0.8297, 0.6637, 0.6248], ["Si", 0.8302, 0.1652, 0.6243], ["C", 0.1637, 0.667, 0.6082], ["C", 0.3328, 0.999, 0.6105], ["C", 0.1631, 0.1643, 0.6099], ["C", 0.3321, 0.4987, 0.6101], ["C", 0.497, 0.8286, 0.6094], ["C", 0.4968, 0.3292, 0.6092], ["C", 0.6641, 0.6619, 0.6094], ["C", 0.8327, 0.0005, 0.6093], ["C", 0.6618, 0.1602, 0.6105], ["C", 0.8326, 0.4978, 0.6105], ["C", 0.9956, 0.8299, 0.6097], ["C", 0.9983, 0.3318, 0.6102], ["Si", 0.166, 0.667, 0.5659], ["Si", 0.3339, 0.0003, 0.5671], ["Si", 0.1658, 0.1661, 0.5668], ["Si", 0.3335, 0.4999, 0.5667], ["Si", 0.4992, 0.8326, 0.5665], ["Si", 0.4991, 0.3322, 0.5665], ["Si", 0.6661, 0.6653, 0.5665], ["Si", 0.8338, 0.0008, 0.5665], ["Si", 0.6651, 0.1648, 0.5671], ["Si", 0.8336, 0.5001, 0.5669], ["Si", 0.9989, 0.8324, 0.5667], ["Si", 0.9996, 0.3328, 0.5668], ["C", 0.1667, 0.5, 0.5523], ["C", 0.3333, 0.8333, 0.5523], ["C", 0.1667, 1.0, 0.5523], ["C", 0.3333, 0.3333, 0.5523], ["C", 0.5, 0.6667, 0.5523], ["C", 0.5, 0.1667, 0.5523], ["C", 0.6667, 0.5, 0.5523], ["C", 0.8333, 0.8333, 0.5523], ["C", 0.6667, 1.0, 0.5523], ["C", 0.8333, 0.3333, 0.5523], ["C", 0.0, 0.6667, 0.5523], ["C", 0.0, 0.1667, 0.5523], ["Si", 0.1667, 0.5, 0.5092], ["Si", 0.3333, 0.8333, 0.5092], ["Si", 0.1667, 1.0, 0.5092], ["Si", 0.3333, 0.3333, 0.5092], ["Si", 0.5, 0.6667, 0.5092], ["Si", 0.5, 0.1667, 0.5092], ["Si", 0.6667, 0.5, 0.5092], ["Si", 0.8333, 0.8333, 0.5092], ["Si", 0.6667, 1.0, 0.5092], ["Si", 0.8333, 0.3333, 0.5092], ["Si", 0.0, 0.6667, 0.5092], ["Si", 0.0, 0.1667, 0.5092], ["C", 0.1667, 0.6667, 0.4949], ["C", 0.3333, 0.0, 0.4949], ["C", 0.1667, 0.1667, 0.4949], ["C", 0.3333, 0.5, 0.4949], ["C", 0.5, 0.8333, 0.4949], ["C", 0.5, 0.3333, 0.4949], ["C", 0.6667, 0.6667, 0.4949], ["C", 0.8333, 0.0, 0.4949], ["C", 0.6667, 0.1667, 0.4949], ["C", 0.8333, 0.5, 0.4949], ["C", 0.0, 0.8333, 0.4949], ["C", 0.0, 0.3333, 0.4949], ["Si", 0.1667, 0.6667, 0.4519], ["Si", 0.3333, 0.0, 0.4519], ["Si", 0.1667, 0.1667, 0.4519], ["Si", 0.3333, 0.5, 0.4519], ["Si", 0.5, 0.8333, 0.4519], ["Si", 0.5, 0.3333, 0.4519], ["Si", 0.6667, 0.6667, 0.4519], ["Si", 0.8333, 0.0, 0.4519], ["Si", 0.6667, 0.1667, 0.4519], ["Si", 0.8333, 0.5, 0.4519], ["Si", 0.0, 0.8333, 0.4519], ["Si", 0.0, 0.3333, 0.4519], ["C", 1.0, 0.5, 0.4377], ["C", 0.1667, 0.8333, 0.4377], ["C", 0.0, 0.0, 0.4377], ["C", 0.1667, 0.3333, 0.4377], ["C", 0.3333, 0.6667, 0.4377], ["C", 0.3333, 0.1667, 0.4377], ["C", 0.5, 0.5, 0.4377], ["C", 0.6667, 0.8333, 0.4377], ["C", 0.5, 1.0, 0.4377], ["C", 0.6667, 0.3333, 0.4377], ["C", 0.8333, 0.6667, 0.4377], ["C", 0.8333, 0.1667, 0.4377], ["Si", 1.0, 0.5, 0.3946], ["Si", 0.1667, 0.8333, 0.3946], ["Si", 0.0, 0.0, 0.3946], ["Si", 0.1667, 0.3333, 0.3946], ["Si", 0.3333, 0.6667, 0.3946], ["Si", 0.3333, 0.1667, 0.3946], ["Si", 0.5, 0.5, 0.3946], ["Si", 0.6667, 0.8333, 0.3946], ["Si", 0.5, 1.0, 0.3946], ["Si", 0.6667, 0.3333, 0.3946], ["Si", 0.8333, 0.6667, 0.3946], ["Si", 0.8333, 0.1667, 0.3946], ["C", 0.1667, 0.6667, 0.3802], ["C", 0.3333, 0.0, 0.3802], ["C", 0.1667, 0.1667, 0.3802], ["C", 0.3333, 0.5, 0.3802], ["C", 0.5, 0.8333, 0.3802], ["C", 0.5, 0.3333, 0.3802], ["C", 0.6667, 0.6667, 0.3802], ["C", 0.8333, 0.0, 0.3802], ["C", 0.6667, 0.1667, 0.3802], ["C", 0.8333, 0.5, 0.3802], ["C", 0.0, 0.8333, 0.3802], ["C", 0.0, 0.3333, 0.3802], ["H", 0.1667, 0.6667, 0.3559], ["H", 0.3333, 0.0, 0.3559], ["H", 0.1667, 0.1667, 0.3559], ["H", 0.3333, 0.5, 0.3559], ["H", 0.5, 0.8333, 0.3559], ["H", 0.5, 0.3333, 0.3559], ["H", 0.6667, 0.6667, 0.3559], ["H", 0.8333, 0.0, 0.3559], ["H", 0.6667, 0.1667, 0.3559], ["H", 0.8333, 0.5, 0.3559], ["H", 0.0, 0.8333, 0.3559], ["H", 0.0, 0.3333, 0.3559], ["Si", 0.0052, 0.5029, 0.0014], ["Si", 0.1661, 0.8329, 0.0003], ["Si", 0.9995, 0.9991, 0.9991], ["Si", 0.1678, 0.3339, 0.9998], ["Si", 0.3408, 0.6766, 0.9988], ["Si", 0.3335, 0.1649, 0.0003], ["Si", 0.4983, 0.5013, 0.9988], ["Si", 0.6674, 0.8362, 0.002], ["Si", 0.5031, 0.0066, 0.0015], ["Si", 0.6669, 0.3352, 0.9996], ["Si", 0.834, 0.6683, 0.0002], ["Si", 0.8361, 0.1727, 0.9991], ["C", 0.171, 0.6697, 0.0145], ["C", 0.3332, 0.9999, 0.0146], ["C", 0.167, 0.1663, 0.0135], ["C", 0.3336, 0.5037, 0.0131], ["C", 0.5035, 0.8394, 0.0153], ["C", 0.4997, 0.3348, 0.0137], ["C", 0.6664, 0.6671, 0.014], ["C", 0.836, 0.0041, 0.0136], ["C", 0.6702, 0.1715, 0.0145], ["C", 0.835, 0.5016, 0.0136], ["C", 0.0002, 0.835, 0.0144], ["C", 0.0027, 0.3352, 0.0146], ["Si", 0.1679, 0.6671, 0.0573], ["Si", 0.333, 0.9996, 0.0574], ["Si", 0.1665, 0.1662, 0.057], ["Si", 0.333, 0.5008, 0.0567], ["Si", 0.5002, 0.8342, 0.0577], ["Si", 0.4997, 0.3336, 0.0569], ["Si", 0.6664, 0.6662, 0.0572], ["Si", 0.8341, 0.0011, 0.057], ["Si", 0.6677, 0.1677, 0.0573], ["Si", 0.8333, 0.5, 0.0571], ["Si", 0.9999, 0.8338, 0.0572], ["Si", 0.0005, 0.3335, 0.0573], ["C", 0.1667, 0.5, 0.0715], ["C", 0.3333, 0.8333, 0.0715], ["C", 0.1667, 1.0, 0.0715], ["C", 0.3333, 0.3333, 0.0715], ["C", 0.5, 0.6667, 0.0715], ["C", 0.5, 0.1667, 0.0715], ["C", 0.6667, 0.5, 0.0715], ["C", 0.8333, 0.8333, 0.0715], ["C", 0.6667, 1.0, 0.0715], ["C", 0.8333, 0.3333, 0.0715], ["C", 0.0, 0.6667, 0.0715], ["C", 0.0, 0.1667, 0.0715], ["Si", 0.1667, 0.5, 0.1146], ["Si", 0.3333, 0.8333, 0.1146], ["Si", 0.1667, 1.0, 0.1146], ["Si", 0.3333, 0.3333, 0.1146], ["Si", 0.5, 0.6667, 0.1146], ["Si", 0.5, 0.1667, 0.1146], ["Si", 0.6667, 0.5, 0.1146], ["Si", 0.8333, 0.8333, 0.1146], ["Si", 0.6667, 1.0, 0.1146], ["Si", 0.8333, 0.3333, 0.1146], ["Si", 0.0, 0.6667, 0.1146], ["Si", 0.0, 0.1667, 0.1146], ["C", 0.1667, 0.6667, 0.129], ["C", 0.3333, 0.0, 0.129], ["C", 0.1667, 0.1667, 0.129], ["C", 0.3333, 0.5, 0.129], ["C", 0.5, 0.8333, 0.129], ["C", 0.5, 0.3333, 0.129], ["C", 0.6667, 0.6667, 0.129], ["C", 0.8333, 0.0, 0.129], ["C", 0.6667, 0.1667, 0.129], ["C", 0.8333, 0.5, 0.129], ["C", 0.0, 0.8333, 0.129], ["C", 0.0, 0.3333, 0.129], ["Si", 0.1667, 0.6667, 0.172], ["Si", 0.3333, 0.0, 0.172], ["Si", 0.1667, 0.1667, 0.172], ["Si", 0.3333, 0.5, 0.172], ["Si", 0.5, 0.8333, 0.172], ["Si", 0.5, 0.3333, 0.172], ["Si", 0.6667, 0.6667, 0.172], ["Si", 0.8333, 0.0, 0.172], ["Si", 0.6667, 0.1667, 0.172], ["Si", 0.8333, 0.5, 0.172], ["Si", 0.0, 0.8333, 0.172], ["Si", 0.0, 0.3333, 0.172], ["C", 1.0, 0.5, 0.1862], ["C", 0.1667, 0.8333, 0.1862], ["C", 0.0, 0.0, 0.1862], ["C", 0.1667, 0.3333, 0.1862], ["C", 0.3333, 0.6667, 0.1862], ["C", 0.3333, 0.1667, 0.1862], ["C", 0.5, 0.5, 0.1862], ["C", 0.6667, 0.8333, 0.1862], ["C", 0.5, 1.0, 0.1862], ["C", 0.6667, 0.3333, 0.1862], ["C", 0.8333, 0.6667, 0.1862], ["C", 0.8333, 0.1667, 0.1862], ["Si", 1.0, 0.5, 0.2293], ["Si", 0.1667, 0.8333, 0.2293], ["Si", 0.0, 0.0, 0.2293], ["Si", 0.1667, 0.3333, 0.2293], ["Si", 0.3333, 0.6667, 0.2293], ["Si", 0.3333, 0.1667, 0.2293], ["Si", 0.5, 0.5, 0.2293], ["Si", 0.6667, 0.8333, 0.2293], ["Si", 0.5, 1.0, 0.2293], ["Si", 0.6667, 0.3333, 0.2293], ["Si", 0.8333, 0.6667, 0.2293], ["Si", 0.8333, 0.1667, 0.2293], ["C", 0.1667, 0.6667, 0.2436], ["C", 0.3333, 0.0, 0.2436], ["C", 0.1667, 0.1667, 0.2436], ["C", 0.3333, 0.5, 0.2436], ["C", 0.5, 0.8333, 0.2436], ["C", 0.5, 0.3333, 0.2436], ["C", 0.6667, 0.6667, 0.2436], ["C", 0.8333, 0.0, 0.2436], ["C", 0.6667, 0.1667, 0.2436], ["C", 0.8333, 0.5, 0.2436], ["C", 0.0, 0.8333, 0.2436], ["C", 0.0, 0.3333, 0.2436], ["H", 0.1667, 0.6667, 0.268], ["H", 0.3333, 0.0, 0.268], ["H", 0.1667, 0.1667, 0.268], ["H", 0.3333, 0.5, 0.268], ["H", 0.5, 0.8333, 0.268], ["H", 0.5, 0.3333, 0.268], ["H", 0.6667, 0.6667, 0.268], ["H", 0.8333, 0.0, 0.268], ["H", 0.6667, 0.1667, 0.268], ["H", 0.8333, 0.5, 0.268], ["H", 0.0, 0.8333, 0.268], ["H", 0.0, 0.3333, 0.268], ["O", 0.8484, 0.1924, 0.9619], ["O", 0.5944, 0.826, 0.7116], ["O", 0.4886, 0.5013, 0.9619], ["O", 0.2872, 0.4053, 0.7452], ["O", 0.1618, 0.9252, 0.8309], ["O", 0.9369, 0.4582, 0.9077], ["O", 0.3713, 0.7108, 0.9624], ["Hf", 0.6188, 0.7564, 0.8705], ["B", 0.2767, 0.7656, 0.7671], ["O", 0.6626, 0.3316, 0.66], ["Hf", 0.5685, 0.1203, 0.8655], ["Hf", 0.1156, 0.4259, 0.7571], ["Hf", 0.7795, 0.4943, 0.7987], ["O", 0.9949, 0.9915, 0.9606], ["O", 0.2519, 0.8633, 0.7831], ["O", 0.4683, 0.5205, 0.8698], ["O", 0.996, 0.3006, 0.7247], ["O", 0.8498, 0.0361, 0.7177], ["O", 0.4855, 0.3571, 0.7139], ["O", 0.8147, 0.6581, 0.6629], ["O", 0.5861, 0.7256, 0.8243], ["Hf", 0.0224, 0.077, 0.7441], ["O", 0.9419, 0.7643, 0.9106], ["Hf", 0.3423, 0.0636, 0.8047], ["O", 0.7005, 0.9084, 0.9096], ["O", 0.1566, 0.0183, 0.8987], ["O", 0.1801, 0.6372, 0.705], ["Hf", 0.1631, 0.1437, 0.931], ["Hf", 0.4442, 0.3395, 0.7598], ["O", 0.592, 0.0947, 0.7214], ["Hf", 0.6691, 0.4752, 0.6884], ["O", 0.4279, 0.7059, 0.9044], ["O", 0.4996, 0.4755, 0.6614], ["O", 0.6327, 0.3105, 0.8939], ["O", 0.5448, 0.9014, 0.8595], ["O", 0.2956, 0.6643, 0.6598], ["O", 0.2068, 0.7094, 0.9103], ["Hf", 0.8043, 0.8143, 0.9331], ["O", 0.6827, 0.8355, 0.6582], ["B", 0.1767, 0.2347, 0.798], ["B", 0.8734, 0.7862, 0.7854], ["O", 0.3128, 0.1659, 0.6619], ["O", 0.9932, 0.9824, 0.6617], ["O", 0.4182, 0.1745, 0.85], ["O", 0.9372, 0.4921, 0.8223], ["O", 0.505, 0.0362, 0.9083], ["O", 0.1522, 0.8186, 0.9634], ["O", 0.6679, 0.6556, 0.7115], ["Hf", 0.8117, 0.8592, 0.6918], ["O", 0.8314, 0.8442, 0.863], ["O", 0.4857, 0.9592, 0.6628], ["Hf", 0.1157, 0.7085, 0.8194], ["O", 0.6549, 0.3287, 0.9622], ["O", 0.3098, 0.7471, 0.8355], ["O", 0.9977, 0.9011, 0.7178], ["Hf", 0.1752, 0.9924, 0.6887], ["O", 0.4128, 0.59, 0.704], ["B", 0.4397, 0.8679, 0.8376], ["Hf", 0.0291, 0.6659, 0.9341], ["O", 0.329, 0.1522, 0.9626], ["O", 0.3761, 0.293, 0.9149], ["O", 0.3392, 0.979, 0.7117], ["O", 0.4338, 0.1361, 0.7546], ["Hf", 0.8313, 0.4442, 0.8681], ["O", 0.489, 0.5045, 0.7956], ["O", 0.5106, 0.2868, 0.7999], ["Hf", 0.0035, 0.3344, 0.9334], ["O", 0.4758, 0.9978, 0.8223], ["O", 0.067, 0.2496, 0.7837], ["O", 0.0299, 0.1934, 0.9105], ["O", 0.1897, 0.1671, 0.7144], ["O", 0.1569, 0.3176, 0.9623], ["Hf", 0.7978, 0.1933, 0.7041], ["O", 0.945, 0.71, 0.7924], ["O", 0.7676, 0.2477, 0.8533], ["O", 0.8386, 0.6753, 0.9627], ["B", 0.1575, 0.6, 0.6755], ["O", 0.1615, 0.8389, 0.6606], ["Hf", 0.3997, 0.8157, 0.6997], ["O", 0.2432, 0.2869, 0.8245], ["B", 0.7866, 0.4142, 0.7436], ["O", 0.1784, 0.3438, 0.6614], ["O", 0.1804, 0.623, 0.7775], ["O", 0.6841, 0.4476, 0.7548], ["B", 0.2762, 0.6342, 0.9092], ["O", 0.7252, 0.6837, 0.7871], ["Hf", 0.4562, 0.3764, 0.8393], ["Hf", 0.5104, 0.2073, 0.9323], ["O", 0.2267, 0.1614, 0.779], ["O", 0.9297, 0.9231, 0.7766], ["B", 0.5952, 0.6455, 0.8025], ["O", 0.6675, 0.8404, 0.9643], ["O", 0.0288, 0.5172, 0.6609], ["O", 0.5106, 0.0227, 0.9641], ["O", 0.3777, 0.7993, 0.7461], ["B", 0.4585, 0.0735, 0.7298], ["Hf", 0.5273, 0.8801, 0.9352], ["Hf", 0.433, 0.5012, 0.9187], ["O", 0.223, 0.4894, 0.9146], ["B", 0.5522, 0.6824, 0.7104], ["O", 0.0155, 0.506, 0.9638], ["Hf", 0.3167, 0.3698, 0.6941], ["Hf", 0.0251, 0.8722, 0.8692], ["O", 0.8288, 0.171, 0.6618], ["O", 0.8789, 0.4139, 0.7647], ["O", 0.645, 0.6467, 0.911], ["O", 0.6899, 0.4823, 0.84], ["O", 0.7892, 0.3915, 0.713], ["O", 0.0063, 0.6782, 0.8604]]}, "definitions": "The barrier for holes is the channel's valence edge less the insulator's, and that for electrons is the insulator's conduction edge less the channel's. By our own rule, the glass's valence edge passes over one filled level for every 20 anions, which in oxides usually puts it 0.2 to 0.7 eV under the highest, and with nitrogen can put it further. Its conduction edge passes over up to as many empty levels that are spread over fewer than ten atoms.", "run_times": ["r²SCAN and HSE06 on the channel's crystal (8 atoms): 8 s on 16 vCPUs (Intel Xeon).", "melt, quench and vibrations of the glass with PET-MAD, 6 runs (114 atoms): 2,538 to 2,713 s each on 4 vCPUs (AMD EPYC).", "r²SCAN relaxation of the glass in the DFT code, 6 runs (114 atoms): 170 to 969 s each on 16 vCPUs (AMD EPYC, Intel Xeon).", "levels of the glass in the DFT code, once with HSE06 and twice with dielectric-dependent PBE0, 6 runs (114 atoms): 505 to 909 s each on 16 vCPUs (AMD EPYC, Intel Xeon).", "melt and quench of the insulator on the channel with PET-MAD, 10 runs (277 atoms): 1,124 to 2,209 s each on 16 vCPUs (AMD EPYC, Intel Xeon).", "r²SCAN relaxation of the stack in the DFT code, 10 runs (373 atoms): 252 to 742 s each on 16 vCPUs (Intel Xeon)."]}